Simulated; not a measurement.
{"formula": "NaMnScF6", "space_group": "P4_2nm", "property": "band gap", "method": {"name": "HSE06, without phonons or spin–orbit coupling", "program": "dft"}, "notes": ["The least direct gap is taken within one spin.", "Excitations within a partly filled d shell can absorb light far below this gap.", "The remaining notes are on the crystal's structure and ground state.", "r²SCAN+U can choose the wrong magnetic order, or give one to a crystal that really has none."], "caution": "The crystal's structure or ground state is in some doubt; see the notes after the results.", "structure": {"cell": {"a": 4.945, "c": 9.881}, "sites": [["Na", "2a", 0, 0, 0], ["Mn", "2a", 0, 0, 0.331], ["Sc", "2a", 0, 0, 0.6663], ["F", "4c", 0.1825, 0.1825, 0.5064], ["F", "4c", 0.1992, 0.1992, 0.8148], ["F", "4c", 0.2109, 0.2109, 0.1759]], "relaxed_in": "r²SCAN+U (U = 1.7 eV on Mn)", "starting_structure": "a calculated one from the Alexandria database"}, "values": {"band_gap_eV": 5.87, "gap_type": "indirect", "valence_top_at": "R", "conduction_bottom_at": "Γ", "least_direct_gap_eV": 6.02, "least_direct_gap_at": "Γ", "sizes_of_the_largest_moments_within_atomic_spheres_μB": {"Mn": 4.28}}, "ground_state": {"method": "r²SCAN+U", "program": "dft", "energy_above_hull_meV_per_atom": 4, "band_gap_eV": 4.66, "magnetic_order": "ferromagnetic", "kind_of_order_is_decided_in_this_method": false}, "notes_on_the_results": {"notes": ["Both edges belong to the majority spin.", "The remaining notes are on the crystal's structure and ground state.", "The magnetic order is undecided, since the lowest states are too close to rank with confidence.", "The gap depends on the order: in r²SCAN+U and on the same k-points, another state, with opposed spins and no net moment, has a gap that is 0.15 eV wider."], "on_the_method": {"known_error": "We have no test on such salts of divalent manganese, and in our tests on ten ionic halides without moments, to which it gave 4 to 6 eV, HSE06 was 1.1 to 2.6 eV narrower than the measured band gap."}}, "run_times": {"this_property": ["HSE06 single point with band energies (18 atoms, 32 k-points, bands at 2 k-points, spin-polarised): 23 s on 16 vCPUs (AMD EPYC)."]}}